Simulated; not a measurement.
{"formula": "Li2Mg2(SO4)3", "space_group": "Pbcn", "property": "point defect", "of": {"defect": "Tm on Li's site"}, "method": {"name": "r²SCAN supercell at one k-point, searched from several starting structures in PBEsol, corrected for its size, and set against HSE06's band edges, with the 4f electrons of Tm held in the core, as many as Tm³⁺ has", "program": "VASP 6.6.1, with our DFT code for the band edges and the permittivity, and pydefect 0.10.1 for the correction", "known_error": "This sort of defect wasn't checked systematically, but donors' levels deeper than 0.1 eV were 0.4 eV from measured ones on average, and anion vacancies' 0.6 eV; any level at which the 4f shell of Tm gains or loses an electron is missing, and so is any charge that needs one; formation energies were 0.5 eV off for Schottky and Frenkel pairs, nearly all in halides, and a like calculation of neutral oxygen vacancies was 0.8 eV off."}, "notes": ["Charges from +2 to −4 were calculated, in a supercell of 76 atoms whose images lie 8.6 Å apart. There, at one mean-value k-point, away from Γ, VASP relaxed 28 defect structures with PBEsol, and then, with r²SCAN, the best at each charge that the defect held. A relaxation stops, often at its first step in the second functional, once it is predicted to gain under 4 meV more in the first or 8 meV in the second, and that gain is counted. One that runs out of steps may have up to 50 meV left. The size correction (after Kumagai and Oba) uses a static permittivity of 5.2 to 5.5 by axis.", "Only the nearest neighbours are listed, so longer bonds may be left out.", "The remaining notes are on the crystal's structure and ground state.", "The gap in r²SCAN is typically 20 to 30% too narrow, by our tests."], "caution": "Some of these results are doubtful; see the notes after them.", "structure": {"cell": {"a": 12.143, "b": 8.56, "c": 8.707}, "sites": [["Li", "8d", 0.1808, 0.2146, 0.2233], ["Mg", "8d", 0.1106, 0.2542, 0.5417], ["S", "4c", 0, 0.4528, 0.25], ["S", "8d", 0.1484, 0.1049, 0.8953], ["O", "8d", 0.0353, 0.1483, 0.9305], ["O", "8d", 0.0629, 0.4535, 0.6412], ["O", "8d", 0.0786, 0.3491, 0.332], ["O", "8d", 0.16, 0.0672, 0.3925], ["O", "8d", 0.1819, 0.1671, 0.7432], ["O", "8d", 0.2226, 0.1697, 0.015]], "relaxed_in": "r²SCAN", "starting_structure": "a measured one from the Crystallography Open Database"}, "values": {"stable_charges": null, "transition_levels": null, "formation_energy_with_fermi_level_at_valence_band_top_eV": null, "formation_energy_with_fermi_level_in_mid_gap_eV": null}, "ground_state": {"method": "r²SCAN", "program": "our DFT code", "energy_above_hull_meV_per_atom": 0, "magnetic_order": "none"}, "notes_on_the_results": {"notes": ["The band edges are HSE06's, by our DFT code, 7.8 eV apart. Aligned by the mean electrostatic potential, HSE06's valence-band top lies 0.87 eV below r²SCAN's, and its conduction-band bottom 0.40 eV above r²SCAN's, whose gap is 6.50 eV with the supercell's settings. Unless it is said below, a deep level stays put while those edges move, so its depth changes by that edge's shift.", "The defect's levels aren't settled, since at a charge of −4 the whole cell rearranged. Started from the same rearrangement, the perfect supercell gains nothing that matters in PBEsol, so the rearrangement is the defect's own, and reaches too far for this cell.", "The study goes on without counting those runs of the defect, so none of the numbers below is settled. As the Fermi level rises through the gap, the defect's charge goes from +2 to 0, then −2, then −3. (+2/0) lies 3.55 eV above the valence-band top and 4.22 eV below the conduction-band bottom. It takes more than one electron at once (negative U), and there the charge +1 lies 0.83 eV higher. (0/−2) lies 5.66 eV above the valence-band top and 2.11 eV below the conduction-band bottom. It takes more than one electron at once, but there the charge −1 lies 0.06 eV higher, so near that a negative U isn't shown. (−2/−3) lies 7.36 eV above the valence-band top and 0.40 eV below the conduction-band bottom.", "At a charge of +2, it has 6 O at 2.15 to 2.37 Å, where Li had 4 O at 1.92 to 1.96 Å, and lies 0.4 Å off the site. At a charge of 0, it has 4 O at 1.92 to 2.34 Å, where Li had 4 O at 1.92 to 1.96 Å (of which 1 O is now 2.61 Å away), and lies 1.0 Å off the site, and 2 O atoms have moved 0.8 to 1.1 Å off their sites. At a charge of −2, it has 4 O at 1.98 to 2.37 Å, where Li had 4 O at 1.92 to 1.96 Å (of which 1 O is now 2.63 Å away), and lies 1.0 Å off the site, and one Li atom has moved 1.5 Å towards the defect's site. At a charge of −3, with one unpaired electron and 68% of the atoms' spin on one S and one O, it has 5 O at 2.02 to 2.40 Å, where Li had 4 O at 1.92 to 1.96 Å (of which 1 O is now 2.73 Å away), and lies 1.2 Å off the site, and one Li atom has moved 1.6 Å towards the defect's site.", "Formation energy, not settled: 3.68 eV with the Fermi level in mid-gap (−3.41 eV at the valence-band top and −0.94 eV at the conduction-band bottom), under the conditions of growth that favour the defect most, with chemical potentials, counted from the elements at 0 K, of −6.79 eV for Tm and −2.75 eV for Li, in equilibrium with solid MgSO₄ from the Materials Project, solid Tm₂O₂S from the Materials Project and solid Tm₂O₂(SO₄) (structure by analogy). Where the energy is below zero, the defect would form until it had moved the Fermi level.", "At a charge of −2 the defect can capture a hole from the valence-band top, which frees 5.60 eV. Its luminescence isn't settled, since its levels aren't, so these numbers are only for information. The atoms then move, by 12.4 amu^½ Å in mass-weighted distance, and give 2.08 eV to phonons, so the emission peaks at 3.51 eV. Of that relaxation, 0.40 eV is the correction for the cell's size, mostly for the ions' polarisation beyond it. The motion and its forces are only those within the cell. By the forces that set off that motion, the phonons' mean energy is 42 meV, and so the Huang–Rhys factor is 50. That makes the band 0.69 eV wide at half its height in the cold, and 0.85 eV at 300 K. The two states' parabolas cross 1.5 eV up, which is the classical barrier to capture without light. Any error in HSE06's gap passes into these energies. This capture is at the level (−1/−2), 5.60 eV above the valence-band top and 2.17 eV below the conduction-band bottom. That isn't among the levels above, since the state at a charge of −1 misses being stable by 0.06 eV where it comes nearest. In that state, with one unpaired electron and 66% of the atoms' spin on one S and one O, it has 4 O at 2.01 to 2.38 Å, where Li had 4 O at 1.92 to 1.96 Å (of which 2 O are now 2.61 to 2.71 Å away), and lies 1.2 Å off the site, and one S atom has moved 1.2 Å off its site.", "At a charge of 0, −2 and −4 at least one starting structure didn't settle, or rearranged the whole cell, and is left out. The 4f electrons of Tm are held in the core, so any band edge, level or trapping that they would bring is left out.", "These further numbers aren't settled. Another state at a charge of −4 isn't counted, since the whole cell rearranged. If it is counted, then by r²SCAN's own states, at +2, +1, 0, −1, −2, −3 and −4, (−2/−4) lies 1.24 eV below the conduction-band bottom."]}, "run_times": {"this_property": ["Our DFT code, r²SCAN single point (76 atoms, 18 k-points): 9 s on 16 vCPUs (AMD EPYC).", "Our DFT code, HSE06 single point (76 atoms, 8 k-points): 5.8 min on 32 vCPUs (Intel Xeon).", "Our DFT code, r²SCAN single point with band energies (76 atoms, 24 k-points, bands at 4 k-points): 12 s on 16 vCPUs (AMD EPYC).", "Our DFT code, r²SCAN DFPT Γ-point phonons, permittivity and Born charges with their ground state (76 atoms, 18 k-points, further k-points of its own for the field's response): 9.7 min on 16 vCPUs (Intel Xeon).", "pydefect, finite-size charge corrections, 34 runs: 2 to 3 s each on 4 vCPUs, summing to 80 s.", "Its runs, timed or not, include those on the perfect crystal, and any on an element, but not those behind its hull of competing phases."]}}